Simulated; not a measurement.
{"formula": "CsTlHfBr6", "space_group": "P-31c", "property": "Bader charges", "method": {"name": "r²SCAN+rVV10, with Bader's analysis of the density", "program": "our DFT code", "known_error": "In our tests on over 100 crystals, our DFT code's and VASP's mean charges of an element differed by 0.01 e in the median, and by about 0.3 e at most, in perchlorates, where our DFT code's match a calculation with all the electrons."}, "notes": ["A Bader charge is not an oxidation state: in a salt it's usually smaller, and in an alloy it also counts how the atoms share the space.", "Our own script averages the atoms' charges, and gives any maximum of the density on a bond between two like atoms of a non-metal or metalloid to those atoms.", "The values leave out spin–orbit coupling.", "The remaining notes are on the crystal's structure and ground state.", "The gap of a halide in r²SCAN+rVV10 is typically 25 to 35% too narrow, by our tests.", "With spin–orbit coupling a gap in r²SCAN+rVV10 is usually too narrow, so it needn't be nearer the real one than the gap without."], "structure": {"cell": {"a": 8.056, "c": 12.89}, "sites": [["Cs", "2b", 0, 0, 0], ["Tl", "2c", "1/3", "2/3", 0.25], ["Hf", "2d", "2/3", "1/3", 0.25], ["Br", "12i", 0.0624, 0.4103, 0.6321]], "relaxed_in": "r²SCAN+rVV10", "starting_structure": "a calculated one from the Alexandria database"}, "values": {"mean_charges_e": {"Cs": 0.87, "Tl": 0.73, "Hf": 2.34, "Br": -0.65}, "mean_basin_volumes_Å3": {"Cs": 39.4, "Tl": 34.3, "Hf": 12.5, "Br": 41.2}}, "ground_state": {"method": "r²SCAN+rVV10", "program": "our DFT code", "energy_above_hull_meV_per_atom": 98, "magnetic_order": "none"}, "notes_on_the_results": {"notes": ["The basins leave out 8% of the cell, where the density is under 0.001 electrons per bohr³."]}, "run_times": {"this_property": ["Our DFT code, r²SCAN+rVV10 single point with Bader charges (18 atoms, 75 k-points): 16 s on 16 vCPUs (Intel Xeon)."]}}